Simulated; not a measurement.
{"formula": "K3LiZn2F9", "space_group": "P-3m1", "property": "magnetic ordering temperature, exchange couplings and magnons", "method": {"name": "r²SCAN linear response, with a classical Monte Carlo", "program": "The DFT code and UppASD 6.0.2", "known_error": "Our tests had too few crystals with such spins to give its error, but a weak ferromagnet's temperature can be over ten times too high."}, "notes": ["These values belong to the calculated collinear order, which may well not be the real one, and another order would have others.", "The spins are turned slightly, with all the electrons free to relax, and the energy is mapped on E = −Σ J e·e over pairs of unit vectors, so a positive J favours parallel spins.", "The response is on a k-mesh of 525 points, with 162 empty bands and a smearing of 0.1 eV.", "The Curie–Weiss temperature is much rougher than an ordering temperature, and can have the wrong sign where couplings compete.", "An element's sites are numbered as they come in the structure.", "The remaining notes are on the crystal's structure and ground state.", "Without a U, r²SCAN can turn an insulating oxide or halide with moments into a metal.", "r²SCAN can give a metal moments that are too large, or that the real one lacks, and can choose the wrong order."], "caution": "Some of these results are doubtful; see the notes after them.", "structure": {"cell": {"a": 5.632, "c": 6.935}, "sites": [["K", "1a", 0, 0, 0], ["K", "2d", "1/3", "2/3", 0.3461], ["Li", "1b", 0, 0, 0.5], ["Zn", "2d", "1/3", "2/3", 0.8289], ["F", "3e", 0.5, 0, 0], ["F", "6i", 0.1681, 0.8319, 0.6741]], "relaxed_in": "r²SCAN", "starting_structure": "a calculated one from the Alexandria database"}, "values": {"curie_temperature_K": null}, "ground_state": {"method": "r²SCAN", "program": "dft", "energy_above_hull_meV_per_atom": 0, "magnetic_order": "ferromagnetic", "kind_of_order_is_decided_in_this_method": false}, "notes_on_the_results": {"notes": ["None of the figures below is given as a value, since its spins lie on molecules or small clusters, whose atoms turn together, and the model takes each atom for a spin of its own.", "An oxide or a halide without a gap is often a false metal, whose couplings can be far from the real crystal's.", "In this calculation it is a metal. Its spins are Zn 0.40 and F1 0.07 μB, with what they induce around them.", "The chief couplings in meV, each with the first atom's number of such neighbours: Zn–F1 +18.8 (3 at 2.01 Å), −0.16 (6 at 4.46 Å), +0.24 (6 at 7.18 Å), +0.07 (6 at 7.18 Å); F1–F1 −0.36 (4 at 2.82 Å); Zn–Zn +13.8 (3 at 4.03 Å), +0.6 (6 at 5.63 Å).", "All of one atom's couplings add up to: Zn +101, F1 +35.9 meV. The model fades them out between 7 and 14 Å, and each sum is of the faded ones, though the chief couplings are given whole.", "In the model this order is stable against every small turn, so no spiral, canting or other order lies lower.", "In a classical Monte Carlo (UppASD) it orders at 138 K, against 282 K in mean field. Moments this small change their size as they turn, which the model leaves out, so the temperatures may be wrong by a factor of two or more. The Curie–Weiss temperature is +238 K.", "Magnons, by UppASD's linear spin-wave theory without anisotropy: their band is 1380 meV wide, and the stiffness D of ħω = Dq² is 467 meV Å², the geometric mean of three principal values that run from 160 to 790. That is an exchange stiffness A of 0.98 pJ/m. The higher magnons would be broadened by the electrons' spin flips. The model holds these small moments at a fixed size, so its magnons may be far off.", "The remaining notes are on the crystal's structure and ground state.", "The magnetic order is undecided, since the lowest states are too close to rank with confidence.", "The Zn ions lie on a symmetry axis and, by a rough count from the net moment, may have their d level partly filled, and no run started from a Jahn–Teller distortion that alternates from ion to ion. So r²SCAN could have missed a gap that needs such a distortion, or an order of the orbitals or charges.", "The ground state's Fermi level lies about 0.2 eV below a gap of about 6.2 eV, with 1 hole between them for every 15 atoms."]}, "run_times": {"this_property": ["r²SCAN single point (15 atoms, 100 k-points, spin-polarised, light settings): 12 s on 4 vCPUs (Intel Xeon).", "r²SCAN single point with exchange couplings (15 atoms, 525 k-points, spin-polarised): 26 min on 16 vCPUs (Intel Xeon).", "UppASD, classical Heisenberg Monte Carlo temperature scan with the model's ground state and spin waves (5 spins and 739 couplings per cell, supercells of some thousands of spins): 33 s on 16 vCPUs (AMD EPYC).", "Together these used 7.0 vCPU-hours."]}}